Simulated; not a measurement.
{"material": "perovskite BaZrO₃ with 6 Ca for Ba in 8 formula units, with its cations in a quasi-random order, stress-free", "wanted": "its permittivity, soft modes and gap, as a capacitor's dielectric", "series": ["perovskite BaZrO₃ with n times 1 Ca for Ba, with its cations in a quasi-random order, stress-free: the share changes", "perovskite BaMO₃ with 6 Ca for Ba in 8 formula units, with its cations in a quasi-random order, stress-free: M changes", "perovskite AZrO₃ with 6 Ca for A in 8 formula units, with its cations in a quasi-random order, stress-free: A changes"], "method": "Plane-wave PAW DFT in VASP 6.6.1 (a patched build, r10 and r13), at 0 K and without spin, in a neutral periodic cell, Ba₂Ca₆Zr₈O₂₄. It has a cutoff of 600 eV, mostly the GW potentials, a correction for Pulay stress, and 8 k-points, moved a quarter of a step off Γ. Its cations' order is the one in that cell whose pair correlations are nearest to a random alloy's. The learned potential PET-MAD searched for distortions from 34 shaken starts, and PBEsol relaxed its lowest minimum. As the cell repeats, its remaining Ba atoms form endless rows of sites under 4 Å apart. Each functional relaxed the atoms and the lattice itself, and went on downhill wherever a vibration at Γ was unstable, alone or with a strain, whose stiffness was taken from the learned potential. So only distortions with this cell's period were tried. Force constants are by central differences: along all 117 directions in PBEsol, and along the soft and polar ones (18 in r²SCAN+rVV10 and 18 in the LDA) in the others, with PBEsol's between the rest. Optical permittivities and Born charges are by perturbation theory, which VASP doesn't have for meta-GGAs. So each permittivity that is labelled r²SCAN+rVV10 has that functional's structure and forces, but PBEsol's optical part and Born charges on that structure. For fields of 1 MV/cm, the atoms are relaxed at fixed strain under the field's forces on their zero-field Born charges, with the symmetry that the field leaves. Gaps are on a finer mesh through Γ. A hybrid's is for the r²SCAN+rVV10 structure, as PBEsol's gap there plus the hybrid's change from it on a coarse mesh. The dielectric-dependent hybrid is PBE0 with its share of exact exchange set to 1 over PBEsol's mean optical permittivity there. In PBEsol the force constants and the relaxations in a field have a real-space grid twice as fine as the structure's, since the force on Zr is sensitive to it.", "definitions": "Permittivities are relative and at fixed strain, for one domain with classical ions at 0 K, and have no part from moving walls, hopping defects or carriers. a, b and c are the conventional axes of the ideal perovskite structure, as this cell deforms them. Where it shears them, values along a, b and c are along the three perpendicular directions that lie nearest to them. A mean is a third of the trace. A numerical range is for every force constant being 0.1 eV/Å² stiffer or softer, and a permittivity is given as over a value where a direction that carries a dipole is too flat to resolve. The permittivity between two fields is the change in electric displacement over the change in field, each applied to the relaxed cell. An axis's soft mode is the lowest transverse vibration that gives at least a tenth of the ions' permittivity along it, or else the one that gives most. Where several give about a tenth, a slight change in the forces can change which that is. A negative frequency is an imaginary one. A polar distortion is one that allows a polarisation which the ions on their ideal sites wouldn't, and may be only a dopant's off-centring. Shifts are from the nearest ideal sites, less the anions' mean shift. Their polarisation has no part from the electrons, and includes that of the atoms that move around a dopant or vacancy, which isn't ferroelectricity. Space groups hold within 0.012 Å, and coordinations are Hoppe's effective ones. A cell's framework is the bonds of the cations on Zr's sites, up to 1.3 times each one's mean length. The cell counts as its phase while it keeps most of the ideal framework's bonds, gains few others, and keeps roughly its shape, so it may be tilted, distorted, or rebuilt around a dopant.", "known_errors": ["Against measurements, where the first method is judged by marks that were set beforehand. In these checks alone, a cell with any polar distortion counts as having a 1/ε of 0, since none of the measured crystals is ferroelectric.", "1/ε of zirconates, hafnates, scandates and like perovskites at room temperature, in r²SCAN+rVV10, PBEsol and the LDA: 22 values are off by a mean 10%, 13% and 11%, or with signs −2.5%, −8% and −2.3% (mark 20%). That passes.", "1/ε between undoped oxides or their axes, in r²SCAN+rVV10, PBEsol and the LDA: 20 changes are off by 23%, 24% and 26% of their mean size (mark 50%); the sign is right in 20, 20 and 20 of 20 (mark 80%). That passes. Scored again afterwards, with each polar cell's own permittivity: 20 changes are off by 24%, 26% and 26% of their mean size; the sign is right in 20, 19 and 20 of 20.", "1/ε with doping or alloying, in rutile, perovskites and MgO, where Al in rutile has only a sign, in r²SCAN+rVV10, PBEsol and the LDA: 7 changes are off by 132%, 122% and 136% of their mean size (mark 50%); the sign is right in 8, 5 and 7 of 10 (mark 80%). That misses. Scored again afterwards, with each polar cell's own permittivity: 7 changes are off by 62%, 72% and 63% of their mean size; the sign is right in 8, 6 and 7 of 10.", "The permittivity in a field has no check against measurements for such oxides.", "Undoped oxides' soft modes at room temperature, in r²SCAN+rVV10, PBEsol and the LDA: 11 values are off by a mean 17%, 27% and 15%, or with signs −14%, −27% and −9% (mark 15%). That misses.", "Undoped oxides' lattice constants at room temperature, in r²SCAN+rVV10, PBEsol and the LDA: 12 values are off by a mean 0.2%, 0.3% and 1.2%, or with signs −0.2%, −0.3% and −1.2% (mark 0.5%). That passes.", "Undoped oxides' optical permittivity, which for the first method is PBEsol's on its structure, in r²SCAN+rVV10, PBEsol and the LDA: 7 values are off by a mean 15%, 16% and 15%, or with signs 15%, 16% and 15% (mark 10%). That misses.", "Undoped oxides' gaps, mostly optical ones, in HSE06, the dielectric-dependent hybrid, r²SCAN+rVV10, PBEsol and the LDA: 18 values are off by a mean 8%, 6%, 29%, 42% and 40%, or with signs −2.6%, 3.0%, −29%, −42% and −40% (mark 10%); 11 changes are off by 38%, 20%, 38%, 48% and 43% of their mean size (mark 50%); the sign is right in 10, 11, 10, 9 and 10 of 11 (mark 80%). That passes.", "A ferroelectric cell's permittivity is that of one frozen domain. So a dopant or strain that makes it more polar can lower it here, and yet raise it at room temperature, by bringing the Curie point nearer. No such permittivity has a check against measurements.", "A finer k-mesh moved a soft mode's force constant by up to 0.1 eV/Å² in rutile, anatase and SrTiO₃, which is about 3% of a permittivity of 100, and 30% of one of 1,000. Equivalent axes can differ by as much. Four cases were repeated whole on finer meshes, which moved their gaps by under 1%.", "In the first 63 repeats in Quantum ESPRESSO, with other potentials, PBEsol's 1/ε differed by a median 3%. Soft crystals differed more: KTaO₃'s permittivity was about 330 here and 2,500 there, and BaO's 109 and 75.", "A doped cell is one arrangement, and not an average over them. So the arrangement, and the cell's shape, can decide the sign of a change, and of a trend with the share.", "The learned potential slightly favours polar forms. Of the first 135 cells that were searched again from another seed, two ended lower, by 1 and 4 meV per formula unit. "], "doubts": ["Some of these results are doubtful; see the notes after them."], "static_permittivity_along_a_b_c": {"r²SCAN+rVV10": [56.5, 56.5, 34.1], "PBEsol": [78.7, 78.7, 36.5], "LDA": [83.8, 83.8, 32.1]}, "optical_permittivity_along_a_b_c": {"PBEsol on the r²SCAN+rVV10 structure": [4.74, 4.74, 4.78], "PBEsol": [4.74, 4.74, 4.79], "LDA": [4.74, 4.74, 4.79]}, "along b (the most polarisable axis in PBEsol)": {"static_permittivity's_numerical_range": {"r²SCAN+rVV10": [50.8, 65.2], "PBEsol": [65.2, 106], "LDA": [66.1, 129]}, "permittivity_between_fields_of_±1_MV_per_cm": {"r²SCAN+rVV10": 56.3, "PBEsol": 74.1, "LDA": 75.4}, "polarisation_gained_in_each_field_uC_per_cm2": {"r²SCAN+rVV10": [4.9, 4.9], "PBEsol": [6.47, 6.47], "LDA": [6.59, 6.59]}, "energy_stored_in_each_field_J_per_cm3": {"r²SCAN+rVV10": [2.44, 2.44], "PBEsol": [3.12, 3.12], "LDA": [3.15, 3.15]}}, "soft_mode_along_a_b_c_per_cm": {"r²SCAN+rVV10": [59, 59, 126], "PBEsol": [47, 47, 125], "LDA": [41, 41, 131]}, "its_share_of_the_ions'_permittivity": {"r²SCAN+rVV10": [0.32, 0.32, 0.14], "PBEsol": [0.49, 0.49, 0.14], "LDA": [0.47, 0.47, 0.15]}, "the_cell's_lowest_and_highest_optical_vibration_per_cm": {"PBEsol": [47, 770]}, "gap_eV": {"r²SCAN+rVV10": 4.22, "PBEsol": 3.66, "LDA": 3.66, "HSE06": 5.31, "dielectric-dependent hybrid": 5.68}, "dielectric-dependent_hybrid's_share_of_exact_exchange": 0.21, "space_group": {"r²SCAN+rVV10": "P4_2mc, with a polar distortion", "PBEsol": "P4_2mc, with a polar distortion", "LDA": "P4_2mc, with a polar distortion"}, "a_b_c_A": {"r²SCAN+rVV10": [4.061, 4.061, 4.052], "PBEsol": [4.05, 4.05, 4.043], "LDA": [4.015, 4.015, 4.007]}, "angles_deg": {"r²SCAN+rVV10": [90.0, 90.0, 90.0], "PBEsol": [90.0, 90.0, 90.0], "LDA": [90.0, 90.0, 90.0]}, "volume_per_formula_unit_A3": {"r²SCAN+rVV10": 66.83, "PBEsol": 66.31, "LDA": 64.59}, "mean_polar_shift_of_Zr_along_a_b_c_A": {"r²SCAN+rVV10": [0.0, 0.0, 0.077], "PBEsol": [0.0, 0.0, 0.078], "LDA": [0.0, 0.0, 0.081]}, "mean_angle_at_the_anions_that_join_octahedra_deg": {"r²SCAN+rVV10": 150.2, "PBEsol": 149.9, "LDA": 149.0}, "what_explains_them_in_r²SCAN+rVV10": {"by_element": {"Ca": {"mean_bond_A": 2.455, "shortest_bond_A": 2.296, "coordination": 6.4, "largest_shift_A": 0.46, "mean_PBEsol_born_charge_along_a_b_c_e": [2.51, 2.51, 2.45]}, "Ba": {"mean_bond_A": 2.827, "shortest_bond_A": 2.599, "coordination": 9.6, "largest_shift_A": 0.09, "mean_PBEsol_born_charge_along_a_b_c_e": [2.64, 2.64, 2.74]}, "Zr": {"mean_bond_A": 2.097, "shortest_bond_A": 2.059, "coordination": 5.9, "largest_shift_A": 0.12, "mean_PBEsol_born_charge_along_a_b_c_e": [5.79, 5.79, 5.89]}, "O": {"largest_shift_A": 0.62, "mean_PBEsol_born_charge_along_a_b_c_e": [-2.78, -2.78, -2.81]}}, "framework's_bonds": {"ideal": 48, "lost": 0, "new": 0}, "valence_edge": {"over_the_mean_potential_at_the_oxygen_cores_eV": 121.44, "elements'_shares": {"O": 0.95}}, "conduction_edge": {"over_the_mean_potential_at_the_oxygen_cores_eV": 125.66, "elements'_shares": {"Zr": 0.84, "Ca": 0.09, "O": 0.05}}}, "changes": {"from": "perovskite BaZrO₃, stress-free", "1000 over the mean static permittivity": {"r²SCAN+rVV10": -0.2, "PBEsol": -2.5, "LDA": -5.5, "methods_agree_on_the_sign": "too close to tell"}, "the permittivity between fields of ±1 MV/cm along the most polarisable axis": {"r²SCAN+rVV10": 7.9, "PBEsol": 17.9, "LDA": 25.6, "methods_agree_on_the_sign": "yes"}, "the gap, in eV": {"r²SCAN+rVV10": 0.48, "PBEsol": 0.41, "LDA": 0.38, "HSE06": 0.56, "dielectric-dependent hybrid": 0.61, "methods_agree_on_the_sign": "yes"}}, "r²SCAN+rVV10_structure": {"cell_A": [[8.123, 0.0, 0.0], [0.0, 8.123, 0.0], [0.0, 0.0, 8.104]], "fractional_positions": {"Ca": "0.0000 0.0000 0.0266; 0.0000 0.0000 0.5266; 0.0000 0.5000 0.0501; 0.0000 0.5000 0.5022; 0.5000 0.0000 0.0022; 0.5000 0.0000 0.5501", "Ba": "0.5000 0.5000 0.9828; 0.5000 0.5000 0.4828", "Zr": "0.2479 0.2396 0.2533; 0.2396 0.2479 0.7533; 0.2479 0.7604 0.2533; 0.2396 0.7521 0.7533; 0.7521 0.2396 0.2533; 0.7604 0.2479 0.7533; 0.7521 0.7604 0.2533; 0.7604 0.7521 0.7533", "O": "0.1968 0.2939 0.9994; 0.0000 0.1888 0.2887; 0.2740 0.0000 0.1724; 0.2939 0.1968 0.4994; 0.0000 0.2740 0.6724; 0.1888 0.0000 0.7887; 0.1968 0.7061 0.9994; 0.0000 0.8112 0.2887; 0.2013 0.5000 0.2907; 0.2939 0.8032 0.4994; 0.0000 0.7260 0.6724; 0.2762 0.5000 0.7120; 0.8032 0.2939 0.9994; 0.5000 0.2762 0.2120; 0.7260 0.0000 0.1724; 0.7061 0.1968 0.4994; 0.5000 0.2013 0.7907; 0.8112 0.0000 0.7887; 0.8032 0.7061 0.9994; 0.5000 0.7238 0.2120; 0.7987 0.5000 0.2907; 0.7061 0.8032 0.4994; 0.5000 0.7987 0.7907; 0.7238 0.5000 0.7120"}}, "notes_on_the_results": {"doubts": ["In PBEsol and the LDA a vibration that carries a dipole is so soft that the static permittivity along b (the most polarisable axis in PBEsol) is uncertain by more than 20%.", "In r²SCAN+rVV10, PBEsol and the LDA the cell is polar, so its permittivity may be a frozen ferroelectric's, and far from that at room temperature."]}, "run_times": ["a search with the learned potential PET-MAD, 3 runs (20 to 40 atoms): 64 to 204 s each on 16 vCPUs (AMD EPYC, Intel Xeon).", "PBEsol relaxation in VASP, 2 runs (40 atoms): 273 to 449 s each on 32 vCPUs (AMD EPYC).", "PBEsol forces on displaced atoms in VASP, 6 runs (40 atoms): 955 to 1,994 s each on 32 vCPUs (AMD EPYC, Intel Xeon).", "r²SCAN+rVV10 relaxation in VASP (40 atoms): 1,720 s on 32 vCPUs (AMD EPYC).", "PBEsol permittivity and Born charges by perturbation theory in VASP, 2 runs (40 atoms): 1,880 to 1,947 s each on 32 vCPUs (AMD EPYC).", "r²SCAN+rVV10 forces on displaced atoms in VASP, 2 runs (40 atoms): 1,224 to 1,322 s each on 32 vCPUs (AMD EPYC).", "LDA relaxation in VASP (40 atoms): 385 s on 32 vCPUs (AMD EPYC).", "LDA forces on displaced atoms in VASP (40 atoms): 737 s on 32 vCPUs (Intel Xeon).", "r²SCAN+rVV10 relaxation under constant forces in VASP, 2 runs (40 atoms): 960 to 1,730 s each on 32 vCPUs (AMD EPYC).", "r²SCAN+rVV10 levels on a fine mesh in VASP (40 atoms): 790 s on 32 vCPUs (AMD EPYC).", "PBEsol relaxation under constant forces in VASP (40 atoms): 1,022 s on 32 vCPUs (AMD EPYC).", "PBEsol levels on a fine mesh in VASP, 2 runs (40 atoms): 321 to 854 s each on 32 vCPUs (AMD EPYC, Intel Xeon).", "LDA permittivity and Born charges by perturbation theory in VASP (40 atoms): 1,435 s on 32 vCPUs (AMD EPYC).", "LDA relaxation under constant forces in VASP (40 atoms): 630 s on 32 vCPUs (Intel Xeon).", "LDA levels on a fine mesh in VASP (40 atoms): 583 s on 32 vCPUs (AMD EPYC).", "HSE06 single point in VASP, 3 runs (20 to 40 atoms): 317 to 1,165 s each on 32 vCPUs (AMD EPYC).", "dielectric-dependent hybrid single point in VASP (40 atoms): 661 s on 32 vCPUs (AMD EPYC).", "PBEsol relaxation in VASP, 6 runs (20 atoms): 86 to 1,376 s each on 16 vCPUs (AMD EPYC, Intel Xeon).", "PBEsol forces on displaced atoms in VASP, 3 runs (20 atoms): 560 to 1,087 s each on 16 vCPUs (AMD EPYC).", "r²SCAN+rVV10 relaxation in VASP, 3 runs (20 atoms): 686 to 1,271 s each on 16 vCPUs (AMD EPYC, Intel Xeon).", "PBEsol permittivity and Born charges by perturbation theory in VASP, 2 runs (20 atoms): 764 to 784 s each on 16 vCPUs (AMD EPYC).", "r²SCAN+rVV10 forces on displaced atoms in VASP, 4 runs (20 atoms): 710 to 1,099 s each on 16 vCPUs (AMD EPYC).", "LDA relaxation in VASP, 2 runs (20 atoms): 154 to 296 s each on 16 vCPUs (AMD EPYC).", "LDA forces on displaced atoms in VASP, 2 runs (20 atoms): 442 to 508 s each on 16 vCPUs (AMD EPYC).", "PBEsol levels on a fine mesh in VASP, 2 runs (20 atoms): 126 to 147 s each on 16 vCPUs (AMD EPYC, Intel Xeon)."]}